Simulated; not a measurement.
{"formula": "Na2LiIrO4", "space_group": "P2/m", "property": "lattice thermal conductivity", "of": {"temperature_K": 300}, "method": {"name": "the phonons' Boltzmann equation with three-phonon, four-phonon and isotope scattering but none by spins, and wave-like tunnelling between branches, on forces from r²SCAN", "program": "The DFT code, phono3py 4.13 and FourPhonon 1.3, with our own scripts for the force constants", "known_error": "In our test of r²SCAN near 300 K on 44 crystals that are bonded in three dimensions, it lay typically 13% above single crystals' measured values and 50% above polycrystals', and one in ten was off by a factor of 2. None of those was a metal or a magnet, or held hydrogen."}, "notes": ["Na and Li are ordered here on sites with like surroundings, over which a real sample may mix them at random. The conductivity is the ordered model's. Scattering by disorder is left out, so the disordered alloy's may be several times lower, above all where it mixes unlike masses.", "The conductivity is a mean over directions, for the perfect lattice as it is at 0 K, whether or not that survives to this temperature.", "The force constants were fitted to the forces in 86 randomly displaced supercells, with Born charges found by perturbation theory with PBEsol+U, on the crystal as relaxed in that, with a U of 2.5 eV on Ir.", "The forces are those of the antiferromagnetic state that was calculated, at 0 K. Heat that the spins carry is left out, and so is their scattering of phonons. That scattering would lower the lattice's part, above all where the spins are disordered. In our test at 300 K, MnF₂, MnO and MnTe, and NiO and Fe₂O₃ with a U, came out at 0.7 to 1.4 times their measured conductivities, but Cr₂O₃ at 3.4 times.", "The strongest bonds set the cubic forces' share, which says little of a loosely held atom.", "The carriers' medians are weighted by the heat that each mode carries, and that of the free path needn't be the product of the other two. These medians follow whichever modes still carry the heat, so more scattering can raise them.", "The carriers' speed along a direction is only its part that way, and the figures that name no direction are of the mean.", "Branches are counted from the lowest at each wavevector.", "The phonons' mesh has 1,377 wavevectors, and a listed mode's share of the heat is that of all its equivalent wavevectors together. The modes nearest Γ also stand for the longer waves that the mesh misses, so their shares, and those of the lowest frequencies, depend on the mesh.", "Tunnelling between branches is in the conductivity, and is left out of the shares of the heat and of the medians.", "An element's sites are numbered in the order in which the structure lists them.", "The heat capacity and the diffusivity too are the vibrations' alone.", "Wavevectors q are in the reciprocal axes of the conventional cell.", "The values leave out spin–orbit coupling.", "The remaining notes are on the crystal's structure and ground state.", "With spin–orbit coupling a gap in r²SCAN is usually too narrow, so it needn't be nearer the real one than the gap without.", "The magnetic orders were compared without spin–orbit coupling, which is strong on Ir, and can change which is lowest.", "r²SCAN can choose the wrong magnetic order, or give one to a crystal that really has none."], "caution": "The crystal's structure or ground state is in some doubt; see the notes after the results.", "structure": {"cell": {"a": 5.176, "b": 3.139, "c": 5.478, "beta": 108.05}, "sites": [["Na", "1a", 0, 0, 0], ["Na", "1e", 0.5, 0.5, 0], ["Li", "1f", 0, 0.5, 0.5], ["Ir", "1g", 0.5, 0, 0.5], ["O", "2m", 0.2659, 0, 0.7076], ["O", "2n", 0.2815, 0.5, 0.301]], "relaxed_in": "r²SCAN", "starting_structure": "a calculated one from the Alexandria database"}, "values": {"conductivity_W_per_m_K": 7.2, "conductivity_by_axis_W_per_m_K": {"a": 3.9, "b": 14, "c": 4.5}, "principal_conductivities_W_per_m_K": [3.3, 4.7, 14], "isotopically_pure_conductivity_W_per_m_K": 7.2, "conductivity_in_100_nm_grains_W_per_m_K": 5.7, "conductivity_by_axis_within_one_100_nm_grain_W_per_m_K": {"a": 3.0, "b": 11, "c": 3.3}, "frequency_below_which_heat_is_carried_in_100_nm_grains_cm-1": {"50%": 112, "90%": 415}, "percent_of_heat_by_the_lowest_three_branches_in_100_nm_grains": 72, "lattice_thermal_diffusivity_mm2_per_s": 2.3, "isochoric_heat_capacity_MJ_per_m3_K": 3.07, "heat_carriers": {"median_free_path_nm": 16, "median_speed_km_per_s": 3.1, "median_lifetime_ps": 5.0, "percent_of_heat_capacity_that_carries_half_the_heat": 2.7}, "heat_carriers_along_the_best_direction": {"median_speed_km_per_s": 2.8, "median_lifetime_ps": 4.3, "percent_of_heat_capacity_that_carries_half_the_heat": 2.5}, "heat_carriers_along_the_worst_direction": {"median_speed_km_per_s": 1.8, "median_lifetime_ps": 7.6, "percent_of_heat_capacity_that_carries_half_the_heat": 0.61}, "frequency_below_which_heat_is_carried_cm-1": {"50%": 100, "90%": 318}, "percent_of_heat_by_frequency_cm-1": {"0 to 100": 50, "100 to 200": 34, "200 to 300": 6, "300 to 400": 2, "400 to 500": 3, "500 to 600": 4, "over 600": 1}, "percent_of_heat_by_branch": {"1": 16, "2": 32, "3": 29, "4": 3, "5": 3, "6": 2, "7 to 24": 15}, "modes_that_carry_the_most_heat": [{"branch": 3, "at": "q = (0, 1/17, 0)", "equivalent_wavevectors": 2, "frequency_cm-1": 41, "speed_km_per_s": 6.4, "lifetime_ps": 39, "percent_of_heat": 2.7}, {"branch": 3, "at": "q = (0, 0, 1/9)", "equivalent_wavevectors": 2, "frequency_cm-1": 38, "speed_km_per_s": 5.3, "lifetime_ps": 36, "percent_of_heat": 1.9}, {"branch": 2, "at": "q = (0, 1/17, 1/9)", "equivalent_wavevectors": 4, "frequency_cm-1": 34, "speed_km_per_s": 3.6, "lifetime_ps": 44, "percent_of_heat": 1.8}, {"branch": 2, "at": "q = (1/9, 0, −1/9)", "equivalent_wavevectors": 2, "frequency_cm-1": 28, "speed_km_per_s": 3.2, "lifetime_ps": 86, "percent_of_heat": 1.7}, {"branch": 3, "at": "q = (1/9, 0, 0)", "equivalent_wavevectors": 2, "frequency_cm-1": 37, "speed_km_per_s": 4.8, "lifetime_ps": 21, "percent_of_heat": 1.0}, {"branch": 2, "at": "q = (1/9, 1/17, 0)", "equivalent_wavevectors": 4, "frequency_cm-1": 33, "speed_km_per_s": 3.4, "lifetime_ps": 25, "percent_of_heat": 0.9}, {"branch": 3, "at": "q = (1/9, 1/17, −1/9)", "equivalent_wavevectors": 4, "frequency_cm-1": 57, "speed_km_per_s": 5.2, "lifetime_ps": 10, "percent_of_heat": 0.9}, {"branch": 3, "at": "q = (1/9, 2/17, −1/9)", "equivalent_wavevectors": 4, "frequency_cm-1": 88, "speed_km_per_s": 5.8, "lifetime_ps": 9.8, "percent_of_heat": 0.8}], "heat_capacity_weighted_anharmonic_linewidth_percent_of_frequency": 2.6, "that_linewidth_without_four_phonon_scattering_percent": 1.4, "cubic_forces_at_classical_thermal_displacements_percent_of_harmonic": 18, "four_phonon_percent_of_heat_carrying_phonons_scattering": 12, "tunnelling_percent_of_conductivity": 3}, "ground_state": {"method": "r²SCAN", "program": "dft", "energy_above_hull_meV_per_atom": 0, "magnetic_order": "antiferromagnetic"}, "notes_on_the_results": {"notes": ["The direction of the lowest principal value lies 22° from the normal to b and c.", "The conductivity would be 21% higher without four-phonon scattering, and 2% lower in the relaxation-time approximation.", "Our own correction for the longest sound waves, which phono3py's mesh samples poorly, gives 7% of the conductivity.", "The grains' walls are taken to scatter every phonon. The conductivity in grains includes 0.25 W/(m K) of tunnelling, which was calculated again with the walls' scattering added to the modes' widths. The values by axis within one grain include tunnelling.", "Tunnelling isn't calculated again for the mean values without four-phonon scattering and with one isotope of each element, but is held at 0.25 W/(m K).", "By the fitted force constants, the lowest optical mode at Γ is 153 cm⁻¹, moving the atoms mostly along b, with 84% of its kinetic energy on Na (81% on Na1) and 15% on Ir; and the lowest mode of the waves that double the cell, at q = (1/2, 0, 0), is 63 cm⁻¹, moving the atoms mostly along b, with 75% of its kinetic energy on Ir and 18% on O. A mode can be low because its atoms are heavy, so these shares needn't show which atom is held most loosely.", "A separate calculation of its harmonic spectrum, by frozen waves, found no imaginary mode at its own wavevectors.", "The remaining notes are on the crystal's structure and ground state.", "Without a U, the gap in r²SCAN of a compound with moments on an open d shell can be several times too narrow.", "By the formula's charges, its Ir has four 5d electrons, and in an octahedron spin–orbit coupling usually leaves such an ion with no moment (J = 0). So the real crystal may well have no moments on Ir, and no order of them. In our tests K₂OsBr₆ and Ba₂YIrO₆ kept their moments even with the coupling, though both are really non-magnetic (Warzanowski et al., doi:10.1103/PhysRevB.108.125120, 2023; and Hammerath et al., arXiv:1707.06027, 2017)."]}, "run_times": {"this_property": ["Drawing of randomly displaced supercells: 2 s on 4 vCPUs (Intel Xeon).", "r²SCAN single point, 90 runs (spin-polarised): from 8 s (48 atoms, 12 k-points) to 2.1 min (80 atoms, 3×3×3 k-mesh) on 16 vCPUs, summing to 38 min.", "PBEsol+U single point, 4 runs (16 atoms, spin-polarised): from 9 s (30 k-points, light settings) to 15 s (60 k-points) on 4 vCPUs (Intel Xeon), summing to 47 s.", "PBEsol+U single point, 2 runs (16 atoms, spin-polarised): 8 s (216 k-points) and 11 s (240 k-points) on 16 vCPUs (AMD EPYC).", "PBEsol+U search for the lowest filling of the orbitals, 2 runs (16 atoms, 18 k-points, spin-polarised, light settings): 10 to 17 s each on 4 vCPUs (Intel Xeon).", "PBEsol+U relaxation (16 atoms, 120 k-points, spin-polarised, 6 steps): 10 s on 16 vCPUs (AMD EPYC).", "PBEsol+U single point with band energies, 3 runs (16 atoms, 216 k-points, spin-polarised): from 6 s (bands at 11 k-points) to 13 s (bands at 218 k-points) on 16 vCPUs, summing to 29 s.", "PBEsol+U DFPT permittivity and Born charges with their ground state (16 atoms, 120 k-points, further k-points of its own for the field's response, spin-polarised): 28 s on 16 vCPUs (AMD EPYC).", "phono3py and FourPhonon, phonon Boltzmann transport with three-phonon scattering and randomly sampled four-phonon processes, after a fit of force constants to given forces (8 atoms, 1,377 three-phonon q-points): 6.1 min on 16 vCPUs (AMD EPYC).", "Together these used 12 vCPU-hours."]}}